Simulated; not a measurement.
{"material": "amorphous SiO₂/largely crystalline HfO₂ with an oxide layer of 50% In and 50% Zr", "family": "dipole layers between amorphous silica and largely crystalline hafnia", "design": {"dopant": "Zr", "codopant": "In", "share": 50}, "added_cations_1e14_per_cm2": {"In": 3.63, "Zr": 3.63}, "method": "Learned potentials made this structure. NEP89 quenched the two films, and PET-MAD relaxed them, and then, with every mass set to 25 u, melted the middle of the stack at 5000 K, held it at 3200 K for 4.5 ps, cooled it to 1400 K in 9 ps and then to 100 K, and relaxed it. r²SCAN at 500 eV (PAW, Γ point, dipole correction) then relaxed it for up to 12 steps, towards 0.12 eV/Å. Atoms tagged 0 stayed where the potentials put them, and those tagged 2 moved as one body. The undoped stacks' and crystalline oxides' values were calculated beforehand in the DFT code, with the same PAW files. A threshold shift is the vacuum step of a blank, which is the same stack with a layer of HfO₂, less this stack's.", "check_against_measurements": "This method missed its check: for six elements, differences between mean shifts were 0.32 V off, where 0.25 was allowed and predicting no change gives 0.44. That supports a large change's direction, and not its size. The other quantities are unchecked. No measured shift was compared for In. No measured shift was compared for Zr.", "limits": "There is no silicon channel, gate metal or fixed charge, and the layer was put at the interface by hand. The potentials have no explicit long-range electrostatics. PET-MAD's energies favour large dipoles more than r²SCAN's do, so it probably exaggerates differences between layers. The slab's free faces can set its gap. The melt's height is fixed by an assumed volume for each oxide, which the added thickness mostly repeats.", "note": "This is one small glass. Its step scatters from glass to glass by 0.6 to 1.2 V, depending on the layer, so only the mean of many is a prediction. A state's shares are as the DFT code divides it among the atoms, and another division would give other shares.", "zero_of_the_shifts": "The blank only adds HfO₂ to HfO₂, which should shift nothing, yet its vacuum step lies 0.26 ± 0.05 V from that of the stack with no layer, for an unknown cause. So the zero of these shifts is unsure by about that much, and those from the blank were mostly more negative than the measured ones. This layer's mean shift is negative from the blank and positive from the stack with no layer, so the calculation doesn't show which way it moves a threshold.", "threshold_shift_of_all_cells_V": {"mean": -0.121, "standard_error": 0.066, "cells": 128, "mean_from_the_stack_with_no_layer": 0.144}, "r2SCAN": {"vacuum_step_hafnia_less_silica_eV": -1.701, "slab_gap_eV": 3.588, "highest_filled_state_shares": {"O": 0.95, "Si": 0.01, "Hf": 0.02, "In": 0.01, "Zr": 0.01}, "lowest_empty_state_shares": {"O": 0.53, "Si": 0.01, "Hf": 0.08, "In": 0.34, "Zr": 0.04}, "threshold_shift_V": 0.318, "largest_force_left_eV_per_angstrom": 0.108, "dopants": {"In": {"effective_coordination_number": 4.57, "oxygen_bond_angstrom": 2.123, "share_of_its_oxygens_on_Si": 0.24, "share_of_its_oxygens_on_Hf": 0.71}, "Zr": {"effective_coordination_number": 5.05, "oxygen_bond_angstrom": 2.07, "share_of_its_oxygens_on_Si": 0.45, "share_of_its_oxygens_on_Hf": 0.5}}, "Si_O_Si_bridges": 42, "oxygens_on_one_Si": 12, "O_O_bonds": 0}, "structure_from_the_learned_potentials": {"cell_angstrom": [10.5, 10.5, 29.0], "elements": "O O O O O O O O Si O Si O O O Si O Si O O Si O Si O O Si Si Si O O O Si O O O Si O Si O O O Si O O O O O O O O Si Si Si Si O Si O O O O Si O O Si O Si O Si O O O Si Si Hf O O Hf Hf O O O O Hf O O O O O Hf O Hf O O O O Hf O O Hf O Hf O Hf O O O O O O Hf O O O O Hf Hf Hf O Hf O O Hf O O O Hf O Hf O O O Hf Hf O O Hf O Hf O O O Hf O Hf O O O O O O O In O In O O Zr Zr In In O O O O Zr O Zr", "tags": "0010101011011011001010000001111001010101011010001010001011110011101010112121222212122121111211212112121222112222121121221121221221221121111212111111111111111111111111", "positions_angstrom": [[5.346, 7.885, 5.521], [6.791, 5.822, 5.922], [9.68, 6.965, 10.877], [0.037, 2.566, 6.737], [5.629, 4.827, 11.952], [3.437, 4.273, 8.156], [3.838, 8.248, 17.042], [1.665, 0.792, 5.769], [4.328, 8.023, 11.768], [8.168, 7.326, 12.968], [1.586, 2.216, 6.531], [7.226, 5.106, 9.828], [10.452, 9.569, 10.187], [2.336, 8.826, 7.268], [7.033, 10.271, 9.355], [1.678, 3.461, 9.833], [7.77, 0.373, 6.37], [4.191, 5.452, 5.898], [6.754, 2.794, 10.89], [1.474, 7.513, 7.744], [5.715, 0.545, 9.9], [8.383, 5.905, 6.191], [7.542, 0.557, 7.965], [5.347, 9.317, 7.718], [9.937, 8.491, 5.981], [5.214, 8.133, 8.832], [2.143, 9.734, 5.906], [10.435, 6.104, 13.376], [3.651, 6.62, 12.227], [4.239, 8.155, 10.131], [9.672, 0.348, 10.851], [5.153, 6.782, 7.917], [8.458, 3.424, 8.057], [5.015, 1.522, 12.315], [2.932, 2.97, 8.971], [3.467, 9.005, 12.784], [5.375, 6.476, 6.32], [6.708, 8.639, 9.432], [8.534, 5.994, 7.816], [1.153, 8.15, 11.902], [9.028, 3.075, 6.559], [5.861, 8.288, 12.261], [9.812, 4.469, 9.866], [8.937, 9.77, 6.071], [9.46, 0.023, 15.08], [9.098, 7.178, 5.445], [3.725, 9.862, 5.465], [1.899, 6.135, 6.964], [8.144, 0.06, 10.483], [8.52, 4.809, 8.927], [9.181, 6.273, 12.272], [2.922, 4.879, 6.725], [5.168, 9.394, 6.089], [10.449, 7.977, 7.436], [9.625, 1.155, 13.934], [0.84, 8.941, 5.202], [8.311, 4.88, 12.125], [10.144, 1.766, 10.193], [2.0, 1.3, 12.123], [0.218, 3.259, 10.445], [6.382, 10.398, 5.656], [2.355, 1.893, 7.918], [0.384, 8.035, 10.509], [4.147, 2.539, 9.948], [6.698, 7.686, 13.492], [8.192, 1.866, 5.862], [5.389, 1.859, 10.789], [2.261, 3.598, 5.934], [1.388, 7.405, 9.368], [8.988, 4.465, 5.707], [1.455, 2.559, 12.92], [6.991, 4.363, 11.254], [3.747, 2.362, 23.373], [2.694, 3.308, 13.72], [2.458, 4.115, 23.743], [7.006, 6.666, 16.126], [1.082, 4.114, 22.273], [10.46, 9.364, 21.976], [7.739, 5.857, 21.782], [7.734, 9.359, 21.781], [6.698, 8.564, 17.65], [3.744, 9.362, 23.373], [1.146, 7.555, 20.159], [5.213, 5.863, 21.975], [4.898, 7.612, 23.794], [6.755, 4.185, 20.114], [2.486, 9.362, 21.79], [5.136, 4.21, 17.963], [4.288, 5.64, 19.133], [7.378, 2.357, 19.513], [2.976, 5.763, 14.476], [7.704, 7.611, 23.734], [6.663, 0.555, 20.085], [1.711, 6.28, 17.844], [1.081, 7.615, 22.274], [8.946, 7.785, 19.547], [2.453, 0.612, 23.744], [2.176, 9.4, 19.624], [1.084, 9.129, 17.914], [3.75, 5.862, 23.371], [9.631, 5.373, 18.755], [6.333, 4.114, 22.268], [4.303, 2.892, 19.173], [10.144, 7.615, 23.798], [4.9, 4.113, 23.795], [2.456, 7.615, 23.746], [0.961, 4.498, 16.064], [3.565, 4.053, 16.68], [8.992, 9.362, 23.365], [2.49, 5.866, 21.789], [10.462, 2.365, 21.977], [5.208, 9.364, 21.978], [5.004, 6.147, 16.674], [8.994, 2.363, 23.366], [5.11, 7.454, 18.477], [10.341, 3.614, 18.041], [4.896, 0.614, 23.797], [2.526, 2.123, 19.47], [7.702, 0.615, 23.73], [10.143, 0.613, 23.794], [2.993, 6.5, 16.317], [9.086, 7.095, 16.419], [7.705, 4.116, 23.743], [6.815, 5.873, 18.084], [6.326, 0.614, 22.265], [7.736, 2.371, 21.782], [7.625, 9.308, 19.472], [10.465, 5.865, 21.981], [10.147, 4.112, 23.796], [1.3, 0.639, 20.238], [1.079, 0.614, 22.272], [8.994, 5.861, 23.368], [9.191, 3.302, 16.507], [9.266, 2.536, 19.252], [6.328, 7.614, 22.264], [1.495, 2.377, 17.7], [2.414, 5.988, 19.728], [6.453, 7.595, 20.114], [2.955, 0.879, 15.278], [2.488, 2.36, 21.791], [7.967, 5.965, 19.706], [5.21, 2.364, 21.977], [7.937, 9.915, 16.228], [8.599, 10.276, 18.081], [5.86, 6.465, 14.192], [8.432, 2.234, 13.976], [0.542, 2.042, 14.231], [7.002, 8.481, 14.915], [9.788, 0.463, 12.47], [3.634, 7.973, 19.704], [9.772, 5.298, 15.265], [5.586, 3.593, 14.796], [3.536, 0.531, 13.232], [0.46, 3.494, 12.049], [6.699, 2.967, 17.67], [7.352, 2.85, 15.542], [2.218, 2.931, 15.801], [2.559, 9.837, 16.585], [10.388, 7.432, 18.07], [6.85, 0.914, 15.913], [3.168, 0.299, 18.536], [7.743, 5.044, 15.306], [1.549, 4.089, 19.906], [4.628, 4.801, 13.627], [1.987, 8.032, 15.244], [2.02, 7.28, 13.381]]}, "structure_after_r2SCAN": {"cell_angstrom": [10.5, 10.5, 29.0], "elements": "O O O O O O O O Si O Si O O O Si O Si O O Si O Si O O Si Si Si O O O Si O O O Si O Si O O O Si O O O O O O O O Si Si Si Si O Si O O O O Si O O Si O Si O Si O O O Si Si Hf O O Hf Hf O O O O Hf O O O O O Hf O Hf O O O O Hf O O Hf O Hf O Hf O O O O O O Hf O O O O Hf Hf Hf O Hf O O Hf O O O Hf O Hf O O O Hf Hf O O Hf O Hf O O O Hf O Hf O O O O O O O In O In O O Zr Zr In In O O O O Zr O Zr", "tags": "0010101011011011001010000001111001010101011010001010001011110011101010112121222212122121111211212112121222112222121121221121221221221121111212111111111111111111111111", "positions_angstrom": [[5.346, 7.885, 5.521], [6.791, 5.822, 5.922], [9.572, 6.957, 10.777], [0.037, 2.566, 6.737], [5.538, 4.721, 11.902], [3.437, 4.273, 8.156], [3.445, 7.966, 16.955], [1.665, 0.792, 5.769], [4.17, 7.962, 11.679], [8.06, 7.291, 12.874], [1.586, 2.216, 6.531], [7.182, 5.056, 9.786], [10.377, 9.56, 10.065], [2.336, 8.826, 7.268], [6.996, 10.26, 9.333], [1.666, 3.457, 9.821], [7.77, 0.373, 6.37], [4.191, 5.452, 5.898], [6.722, 2.73, 10.873], [1.474, 7.513, 7.744], [5.663, 0.506, 9.885], [8.383, 5.905, 6.191], [7.542, 0.557, 7.965], [5.347, 9.317, 7.718], [9.937, 8.491, 5.981], [5.214, 8.133, 8.832], [2.143, 9.734, 5.906], [10.323, 6.053, 13.258], [3.441, 6.563, 11.996], [4.163, 8.205, 10.054], [9.63, 0.328, 10.778], [5.153, 6.782, 7.917], [8.458, 3.424, 8.057], [4.932, 1.499, 12.307], [2.932, 2.97, 8.971], [3.352, 8.92, 12.75], [5.375, 6.476, 6.32], [6.701, 8.621, 9.435], [8.534, 5.994, 7.816], [0.989, 8.181, 11.866], [9.028, 3.075, 6.559], [5.716, 8.163, 12.17], [9.804, 4.469, 9.866], [8.937, 9.77, 6.071], [9.357, -0.091, 15.002], [9.098, 7.178, 5.445], [3.725, 9.862, 5.465], [1.899, 6.135, 6.964], [8.087, 0.073, 10.472], [8.52, 4.809, 8.927], [9.083, 6.25, 12.173], [2.922, 4.879, 6.725], [5.168, 9.394, 6.089], [10.449, 7.977, 7.436], [9.542, 1.046, 13.859], [0.84, 8.941, 5.202], [8.227, 4.844, 12.072], [10.113, 1.753, 10.148], [1.937, 1.192, 12.026], [0.202, 3.238, 10.412], [6.382, 10.398, 5.656], [2.355, 1.893, 7.918], [0.29, 8.032, 10.441], [4.128, 2.527, 9.949], [6.567, 7.568, 13.38], [8.192, 1.866, 5.862], [5.348, 1.814, 10.78], [2.261, 3.598, 5.934], [1.351, 7.388, 9.364], [8.988, 4.465, 5.707], [1.412, 2.446, 12.837], [6.92, 4.307, 11.204], [3.403, 2.185, 23.246], [2.669, 3.122, 13.668], [2.114, 3.938, 23.616], [6.764, 6.515, 15.99], [0.737, 3.937, 22.146], [10.115, 9.187, 21.85], [7.395, 5.68, 21.656], [7.389, 9.182, 21.655], [6.387, 8.385, 17.506], [3.399, 9.185, 23.247], [0.82, 7.389, 20.025], [4.868, 5.686, 21.848], [4.553, 7.435, 23.667], [6.419, 4.012, 19.992], [2.141, 9.185, 21.664], [4.917, 4.025, 17.717], [3.943, 5.416, 18.864], [7.049, 2.177, 19.426], [2.997, 5.689, 14.268], [7.359, 7.434, 23.608], [6.309, 0.38, 19.966], [1.327, 6.003, 17.768], [0.736, 7.438, 22.148], [8.587, 7.627, 19.449], [2.108, 0.435, 23.618], [1.896, 9.222, 19.492], [0.78, 8.976, 17.8], [3.405, 5.685, 23.244], [9.291, 5.211, 18.772], [5.988, 3.937, 22.141], [4.068, 2.698, 18.938], [9.8, 7.438, 23.671], [4.555, 3.936, 23.669], [2.111, 7.438, 23.619], [1.022, 4.576, 15.622], [3.32, 3.893, 16.477], [8.648, 9.185, 23.239], [2.145, 5.689, 21.663], [10.117, 2.188, 21.85], [4.864, 9.187, 21.851], [4.749, 5.976, 16.466], [8.65, 2.186, 23.24], [4.783, 7.247, 18.294], [10.097, 3.467, 18.211], [4.551, 0.436, 23.671], [2.316, 1.902, 19.348], [7.358, 0.438, 23.604], [9.798, 0.436, 23.668], [2.655, 6.115, 16.171], [8.854, 7.011, 16.336], [7.361, 3.939, 23.617], [6.508, 5.682, 17.932], [5.981, 0.437, 22.139], [7.392, 2.194, 21.656], [7.269, 9.135, 19.322], [10.12, 5.688, 21.855], [9.802, 3.935, 23.67], [1.008, 0.459, 20.104], [0.734, 0.437, 22.146], [8.649, 5.684, 23.242], [9.226, 3.289, 16.451], [8.957, 2.317, 19.216], [5.984, 7.437, 22.138], [1.261, 2.304, 17.631], [2.14, 5.838, 19.603], [6.098, 7.409, 19.978], [2.711, 0.682, 15.22], [2.143, 2.183, 21.664], [7.588, 5.811, 19.601], [4.865, 2.187, 21.85], [7.784, 9.766, 16.089], [8.296, 10.121, 17.987], [5.793, 6.3, 14.062], [8.379, 2.15, 13.919], [0.467, 1.934, 14.146], [6.812, 8.369, 14.808], [9.752, 0.381, 12.402], [3.313, 7.716, 19.603], [9.657, 5.263, 15.198], [5.512, 3.488, 14.882], [3.452, 0.439, 13.187], [0.434, 3.436, 12.022], [6.553, 2.819, 17.554], [7.32, 2.756, 15.507], [1.92, 2.741, 15.712], [2.229, 9.541, 16.386], [10.089, 7.275, 18.036], [6.761, 0.793, 15.752], [2.916, 0.103, 18.443], [7.64, 4.914, 15.241], [1.211, 3.893, 19.811], [4.54, 4.571, 13.581], [1.651, 7.724, 15.148], [1.844, 7.131, 13.237]]}, "run_times": ["melt and quench of 2 cells with the learned potential PET-MAD, 64 runs (166 atoms): 2,356 to 4,833 s each on 4 vCPUs (AMD EPYC, Intel Xeon).", "r²SCAN relaxation, 128 runs (166 atoms): 92 to 1,070 s each on 16 vCPUs (AMD EPYC, Intel Xeon).", "HSE06 single point, 4 runs (166 atoms): 469 to 972 s each on 16 vCPUs (AMD EPYC, Intel Xeon)."]}